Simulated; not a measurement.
{"series": "Ions by the loss of Cp from MoCp2Meₙ, in the gas", "what_changes": "the number of Me ligands, n", "about": "These values are gathered from the members' own records, and the series may have further members that aren't given here. A pair of members is compared in the methods that have both. The methods disagree on it if two put it in opposite orders, each by more than any stated margin, and it's otherwise too close to tell if one is within that margin. Signs are counted likewise. A percentage is null where the mean size is within the margin. Agreement between methods doesn't show that they're right.", "quantities": [{"quantity": "the threshold at 0 K of dissociative attachment, with the electron on what is lost, in eV", "methods_and_checks": ["A threshold is the least energy that an electron has to bring for the parts at rest, with no barrier or resonance calculated, and a negative one means that the step gives out energy. Single points in PySCF, in a triple-zeta basis with diffuse functions (quadruple zeta for CCSD(T)), on ωB97X-D3(BJ) structures, with a shared spin–orbit shift and, unless the value is vertical, zero-point energy. A member may never have been made. Each ion has the lowest form that any start reached. Other isomers weren't searched for, and may lie lower. Thresholds of attachment aren't checked against measurements."], "members": [{"member": "e⁻ + MoCp2 → MoCp + Cp⁻", "ωB97M-V": 3.65, "PBE0-D3(BJ)": 3.58, "r²SCAN-D4": 3.45, "B2GP-PLYP-D3(BJ)": 3.86}, {"member": "e⁻ + MoCp2Me → MoCpMe + Cp⁻", "ωB97M-V": 2.41, "PBE0-D3(BJ)": 2.33, "r²SCAN-D4": 2.29, "B2GP-PLYP-D3(BJ)": 2.6}, {"member": "e⁻ + MoCp2Me2 → MoCpMe2 + Cp⁻", "note": "The doublet of MoCpMe2 lies too close to its quartet to be sure of its spin. ", "ωB97M-V": 1.86, "PBE0-D3(BJ)": 1.79, "r²SCAN-D4": 1.75, "B2GP-PLYP-D3(BJ)": 2.37}], "agreement": {"margin": 0.05, "all methods": {"on_each_member's_sign": {"agree": 3, "disagree": 0}, "on_each_pair's_order": {"agree": 3, "disagree": 0}}, "PBE0-D3(BJ) against ωB97M-V": {"on_each_member's_sign": {"agree": 3, "disagree": 0}, "on_each_pair's_order": {"agree": 3, "disagree": 0}, "mean_difference": -0.0733, "mean_absolute_difference_as_percent_of_the_mean_size": 2.8, "mean_absolute_difference_in_changes_between_members_as_percent_of_their_mean_size": 0.6}, "r²SCAN-D4 against ωB97M-V": {"on_each_member's_sign": {"agree": 3, "disagree": 0}, "on_each_pair's_order": {"agree": 3, "disagree": 0}, "mean_difference": -0.143, "mean_absolute_difference_as_percent_of_the_mean_size": 5.4, "mean_absolute_difference_in_changes_between_members_as_percent_of_their_mean_size": 5.0}, "B2GP-PLYP-D3(BJ) against ωB97M-V": {"on_each_member's_sign": {"agree": 3, "disagree": 0}, "on_each_pair's_order": {"agree": 3, "disagree": 0}, "mean_difference": 0.303, "mean_absolute_difference_as_percent_of_the_mean_size": 11.5, "mean_absolute_difference_in_changes_between_members_as_percent_of_their_mean_size": 17.9}}}, {"quantity": "the threshold at 0 K of dissociative ionisation, in eV", "methods_and_checks": ["A threshold is the least energy that an electron has to bring for the parts at rest, with no barrier or resonance calculated, and a negative one means that the step gives out energy. Single points in PySCF, in a triple-zeta basis with diffuse functions (quadruple zeta for CCSD(T)), on ωB97X-D3(BJ) structures, with a shared spin–orbit shift and, unless the value is vertical, zero-point energy. A member may never have been made. Each ion has the lowest form that any start reached. Other isomers weren't searched for, and may lie lower. The check that follows covers only the members that are marked as within it. On 16 measured thresholds of dissociative ionisation (of halomethanes, three hydrides and three carbonyls), ωB97M-V is off by a mean of 0.25 eV (2.1%), which passes the limit of 3% that was set beforehand, as do its trends."], "members": [{"member": "e⁻ + MoCp2 → MoCp⁺ + Cp + 2 e⁻", "ωB97M-V": 11.18, "PBE0-D3(BJ)": 11.1, "r²SCAN-D4": 11.06, "B2GP-PLYP-D3(BJ)": 11.33}, {"member": "e⁻ + MoCp2Me → MoCpMe⁺ + Cp + 2 e⁻", "ωB97M-V": 10.35, "PBE0-D3(BJ)": 10.12, "r²SCAN-D4": 10.04, "B2GP-PLYP-D3(BJ)": 10.62}, {"member": "e⁻ + MoCp2Me2 → MoCpMe2⁺ + Cp + 2 e⁻", "note": "The singlet of MoCpMe2⁺ lies too close to its triplet to be sure of its spin.", "ωB97M-V": 9.87, "PBE0-D3(BJ)": 9.67, "r²SCAN-D4": 9.48, "B2GP-PLYP-D3(BJ)": 10.35}], "agreement": {"margin": 0.05, "all methods": {"on_each_member's_sign": {"agree": 3, "disagree": 0}, "on_each_pair's_order": {"agree": 3, "disagree": 0}}, "PBE0-D3(BJ) against ωB97M-V": {"on_each_member's_sign": {"agree": 3, "disagree": 0}, "on_each_pair's_order": {"agree": 3, "disagree": 0}, "mean_difference": -0.17, "mean_absolute_difference_as_percent_of_the_mean_size": 1.6, "mean_absolute_difference_in_changes_between_members_as_percent_of_their_mean_size": 11.5}, "r²SCAN-D4 against ωB97M-V": {"on_each_member's_sign": {"agree": 3, "disagree": 0}, "on_each_pair's_order": {"agree": 3, "disagree": 0}, "mean_difference": -0.273, "mean_absolute_difference_as_percent_of_the_mean_size": 2.6, "mean_absolute_difference_in_changes_between_members_as_percent_of_their_mean_size": 20.6}, "B2GP-PLYP-D3(BJ) against ωB97M-V": {"on_each_member's_sign": {"agree": 3, "disagree": 0}, "on_each_pair's_order": {"agree": 3, "disagree": 0}, "mean_difference": 0.3, "mean_absolute_difference_as_percent_of_the_mean_size": 2.9, "mean_absolute_difference_in_changes_between_members_as_percent_of_their_mean_size": 25.2}}}, {"quantity": "the threshold at 0 K of dissociative attachment, with the electron on what remains, in eV", "methods_and_checks": ["A threshold is the least energy that an electron has to bring for the parts at rest, with no barrier or resonance calculated, and a negative one means that the step gives out energy. Single points in PySCF, in a triple-zeta basis with diffuse functions (quadruple zeta for CCSD(T)), on ωB97X-D3(BJ) structures, with a shared spin–orbit shift and, unless the value is vertical, zero-point energy. A member may never have been made. Each ion has the lowest form that any start reached. Other isomers weren't searched for, and may lie lower. Thresholds of attachment aren't checked against measurements."], "members": [{"member": "e⁻ + MoCp2 → MoCp⁻ + Cp", "ωB97M-V": 4.49, "PBE0-D3(BJ)": 4.34, "r²SCAN-D4": 4.07, "B2GP-PLYP-D3(BJ)": 4.75}, {"member": "e⁻ + MoCp2Me → MoCpMe⁻ + Cp", "ωB97M-V": 3.68, "PBE0-D3(BJ)": 3.7, "r²SCAN-D4": 3.56, "B2GP-PLYP-D3(BJ)": 3.8}, {"member": "e⁻ + MoCp2Me2 → MoCpMe2⁻ + Cp", "note": "The quintet of MoCpMe2⁻ lies too close to its triplet to be sure of its spin. ", "ωB97M-V": 2.77, "PBE0-D3(BJ)": 2.86, "r²SCAN-D4": 2.76, "B2GP-PLYP-D3(BJ)": 3.36}], "agreement": {"margin": 0.05, "all methods": {"on_each_member's_sign": {"agree": 3, "disagree": 0}, "on_each_pair's_order": {"agree": 3, "disagree": 0}}, "PBE0-D3(BJ) against ωB97M-V": {"on_each_member's_sign": {"agree": 3, "disagree": 0}, "on_each_pair's_order": {"agree": 3, "disagree": 0}, "mean_difference": -0.0133, "mean_absolute_difference_as_percent_of_the_mean_size": 2.4, "mean_absolute_difference_in_changes_between_members_as_percent_of_their_mean_size": 14.0}, "r²SCAN-D4 against ωB97M-V": {"on_each_member's_sign": {"agree": 3, "disagree": 0}, "on_each_pair's_order": {"agree": 3, "disagree": 0}, "mean_difference": -0.183, "mean_absolute_difference_as_percent_of_the_mean_size": 5.0, "mean_absolute_difference_in_changes_between_members_as_percent_of_their_mean_size": 23.8}, "B2GP-PLYP-D3(BJ) against ωB97M-V": {"on_each_member's_sign": {"agree": 3, "disagree": 0}, "on_each_pair's_order": {"agree": 3, "disagree": 0}, "mean_difference": 0.323, "mean_absolute_difference_as_percent_of_the_mean_size": 8.9, "mean_absolute_difference_in_changes_between_members_as_percent_of_their_mean_size": 27.3}}}]}